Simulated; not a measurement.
{"formula": "ZrFe5Ga7", "space_group": "Imm2", "property": "orbital make-up of the electronic states", "method": {"name": "r²SCAN, with Löwdin's projections of the states", "program": "our DFT code", "known_error": "In our tests on 61 crystals, our DFT code and VASP agreed within 0.05 eV on a centre and 1 point on a share nine times in ten, but another choice of orbitals often changes a share by 10 to 60% of itself, and typically moves a centre by 0.1 eV, or by 0.3 for an early metal's d and 0.7 for a metal's p."}, "notes": ["Our DFT code projects the states on free atoms' orbitals, made orthogonal by Löwdin's method, and our own script averages over energy, so counts and shares are approximate.", "A shell's centre is the mean energy of the middle 80% of its filled states, over all its element's atoms, and its marks are the means around their 10% and 90% points. Its count includes its share of the bonds, so a formally empty shell has one too.", "Energies are from the Fermi level, and states are counted down to −12 eV, or −17 for Zr 4d, Ga 4s and Ga 4p. A shell may have gaps between its marks, so its centre is a mean and needn't be a level. Weight in a distant band can pull a mark far out, and the centre too.", "Densities of states are of both spins, and are converged to about 5%, except beside narrow peaks and in dips. Those at the Fermi level are averaged over about 0.1 eV, so beside a steep edge they take in its tail.", "The rest of the states lies in shells that aren't named, such as most elements' outer s, or in no orbital, as between the atoms. Most metals' empty p shells aren't projected on, so their neighbours' counts and shares take in part of that weight.", "The remaining notes are on the crystal's structure and ground state.", "r²SCAN puts the magnetic metals Cr, Fe and Co too low in energy beside many of their compounds, so one that has been made can seem unstable, most of all where that element is among its competing phases.", "r²SCAN can give a metal moments that are too large, or that the real one lacks, and can choose the wrong order."], "structure": {"cell": {"a": 5.033, "b": 8.554, "c": 8.55}, "sites": [["Zr", "2a", 0, 0, 0], ["Fe", "2b", 0, 0.5, 0.2647], ["Fe", "8e", 0.2474, 0.2508, 0.7541], ["Ga", "2a", 0, 0, 0.3398], ["Ga", "2a", 0, 0, 0.672], ["Ga", "2b", 0, 0.5, 0.734], ["Ga", "4d", 0, 0.303, 0.4979], ["Ga", "4d", 0, 0.3369, 0.0106]], "relaxed_in": "r²SCAN", "starting_structure": "a calculated one from the Alexandria database"}, "values": {"filled_shells": {"Zr 4d": {"electrons_per_atom": 3.2, "centre_eV": -2.41, "lower_mark_eV": -6.5, "upper_mark_eV": -0.5}, "Fe 3d": {"electrons_per_atom": 6.8, "centre_eV": -2.62, "lower_mark_eV": -4.6, "upper_mark_eV": -0.8}, "Ga 4s": {"electrons_per_atom": 1.1, "centre_eV": -7.02, "lower_mark_eV": -10.5, "upper_mark_eV": -2.6}, "Ga 4p": {"electrons_per_atom": 2.3, "centre_eV": -4.05, "lower_mark_eV": -8.8, "upper_mark_eV": -1.1}}, "states_at_the_fermi_level_per_eV_per_atom": 0.44, "mean_states_per_eV_per_atom_in_ranges_from_the_fermi_level": {"−1.5 to 0 eV": 0.62, "−0.3 to 0 eV": 0.43, "0 to 0.3 eV": 0.45, "0 to 1.5 eV": 0.53}, "shares_at_the_fermi_level_percent": {"Fe 3d": 57, "Ga 4p": 19, "Zr 4d": 15, "Ga 4s": 4, "the rest": 5}, "states_at_the_fermi_level_per_eV_per_atom_of_its_element": {"Zr 4d": 0.84, "Fe 3d": 0.65, "Ga 4s": 0.034, "Ga 4p": 0.16}}, "ground_state": {"method": "r²SCAN", "program": "our DFT code", "energy_above_hull_meV_per_atom": 20, "magnetic_order": "ferromagnetic"}, "notes_on_the_results": {"notes": ["Within 1.5 eV of the Fermi level the density of states, per eV and atom and averaged over about 0.1 eV, is highest (0.94) at the lower end of that range. Within 1.5 eV of the Fermi level it is lowest (0.40) at +0.55 eV."]}, "run_times": {"this_property": ["Our DFT code, r²SCAN single point with density of states (13 atoms, 8×8×8 k-mesh, 15×15×15 k-mesh for the density of states, spin-polarised): 6.0 min on 16 vCPUs (Intel Xeon)."]}}